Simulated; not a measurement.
{"step": "CH3OH* → CH3* + OH*", "covered_by": "hfac*, 3 in the cell, or 1.6 a nm²", "abbreviations": {"hfac": "hexafluoroacetylacetonate, C5HO2F6"}, "face": "Ir(211)", "about": "Part of a network of reactions for the thermal atomic layer deposition of Ir on itself. The slab was cut from the crystal at rev-vdW-DF2's lattice (a = 3.859 Å), and is 8.5 Å thick, with its lowest 50% of atoms held. It has (111) terraces three atoms wide, between (100) steps. In rev-vdW-DF2's tests of this slab with Cl, CO and an adatom, a finer k-mesh than the energies' moved an energy of adsorption by up to 0.008 eV (0.4%), a wider cell (where the site was the same) by 0.009 eV (0.5%), and more held layers by 0.02 eV (1.2%), where the percentages are of those energies' mean size.", "method": "Plane-wave PAW DFT in our DFT code. rev-vdW-DF2 made the structures and vibrations, from starts that learned potentials proposed, and r²SCAN+rVV10, optB88-vdW and RPBE are single points on those structures. optB88-vdW is close kin to rev-vdW-DF2, so their agreement shows little. RPBE has no dispersion, so it binds large fragments too weakly, to the slab and to each other. A star marks what is adsorbed. Energies are electronic, with no zero-point energy unless they say so. PET-MAD ran with D3 dispersion. The slab is Ir120, with its lowest 60 atoms held, in a cell of 1.82 nm² by 27.5 Å, with a dipole correction. Its k-mesh is 2×2 shifted for structures and 2×2 shifted for energies, which are extrapolated from a Gaussian smearing of 0.2 eV. Each energy had a search for lower electronic states. rev-vdW-DF2's also tested for a magnet, and the other methods have spin only where it found one. In a bond or a structure the slab's atoms are marked (s) and the layer's (l), and z is from the slab's highest atom under the layer alone. Atoms count as bonded within 1.22 times the sum of their covalent radii plus 0.1 Å, and hollows of different stacking aren't told apart. Wavenumbers are with the slab held still, so by the reduced mass the stretch of a bond to one of its atoms is too low, by up to about half where that atom is much the lighter. The layer is held still too, so the stretch of a heavy atom's bond to one of its light atoms can be several times too low. The layer's copies are spectators, and whatever the equation names is added to them. Every structure has that same count, which stay whole on the slab but are arranged anew, and its energy is taken against the layer alone, as its own search arranged it, which needn't be the lowest way. What is added can squeeze the spectators into the rest of a small cell, which can cost more than on a wide face at this coverage. Only a metal atom that is added, bare or in a complex, may bond to spectators, and not if one of its ligands is their like. Any other bond to one counts as another species, and so as another step. Whether such a layer would form, or last at a process's temperature, isn't tested here. Each reactant and product is at its lowest found, in a cell of its own with the whole layer.", "the_layer_alone_in_rev-vdW-DF2": {"copies_by_their_bonds": {"C to 1 Ir (×2); O to 1 Ir (×2)": 2, "C to 1 Ir (×2); O to 1 Ir": 1}}, "search": "The learned potential PET-MAD began 18 scans and 40 guesses with the bonds half made, tried tops in 112 further arrangements of the spectators, and refined the lowest. DFT tried 3 of its lowest paths, and a lower one may exist. Moves between sites, of the spectators too, are taken to be faster than the step.", "known_errors": ["Against 15 barriers of small molecules on Ru, Rh, Ir and NiAl, derived from measurements (three are those of functionals that match molecular beams, one of them RPBE), the mean absolute error was 0.41 eV (46% of the mean size) in rev-vdW-DF2, 0.50 (55%) in r²SCAN+rVV10, 0.35 (39%) in optB88-vdW and 0.16 (18%) in RPBE. On average rev-vdW-DF2 put the 7 from the gas 0.56 eV (77%) too low, the 5 splittings on the surface 0.29 eV (31%) too low and the 3 recombinations 0.28 eV (22%) too high. In rev-vdW-DF2, 29 differences between them of over 0.2 eV (0.87 on average) were 58% off, and 86% had the right sign. So rev-vdW-DF2 missed our pass mark (0.2 eV and 25%, with differences under 50% off and 85% right in sign). RPBE met it. Trends between faces are barely tested. No measured case had a halogen, a precursor or a large ligand, or was on Mo or a silicide.", "That check is of clean faces. Among spectators only two values were checked, water's binding among O on Ru and CO's barrier to burning among O on Rh (with 0.44 of a layer, against the measured 0.5), and the mean absolute error was 0.18 eV (20% of the mean size) in rev-vdW-DF2, 0.33 (37%) in r²SCAN+rVV10, 0.18 (21%) in optB88-vdW and 0.27 (30%) in RPBE. These are too few for a pass.", "A lower arrangement may exist. A fragment that is no step's reactant has seldom had such a start.", "Of 161 random states and tops on covered faces, a search twice as long from another seed found one lower by over 0.1 eV for 29 (18%), by 1.12 eV at most, and only a higher one for 25. It found one for 1 of the 2 that had none.", "In 14 random cases with no spin in the narrower cells, VASP's r²SCAN+rVV10 gave the saddles' heights over their two ends within 0.008 eV of this program's on average (1.0% of their mean size), and 0.04 eV at worst."], "outcome": "The top is a saddle that was converged on DFT's forces, with a negative curvature along its mode. DFT relaxations from its two sides gave the structures before and after it. Those could stop at 0.05 eV/Å, so either may be a shelf and no true minimum.", "top_above_the_reactants_eV": {"covered": {"rev-vdW-DF2": 1.65, "r²SCAN+rVV10": 1.74, "optB88-vdW": 1.65, "RPBE": 1.74, "range": "0.09 eV, 5% of their mean size (0.09 eV without RPBE)"}, "clean": {"rev-vdW-DF2": 1.47, "r²SCAN+rVV10": 1.6, "optB88-vdW": 1.44, "RPBE": 1.6}}, "top_above_the_free_molecule_eV": {"covered": {"rev-vdW-DF2": 0.11, "r²SCAN+rVV10": -0.01, "optB88-vdW": 0.11, "RPBE": 0.94, "range": "0.95 eV, 325% of their mean size (0.12 eV without RPBE)", "signs": "too near zero to tell"}, "clean": {"rev-vdW-DF2": 0.55, "r²SCAN+rVV10": 0.49, "optB88-vdW": 0.51, "RPBE": 1.33}}, "top_above_the_products_eV": {"covered": {"rev-vdW-DF2": 2.23, "r²SCAN+rVV10": 2.46, "optB88-vdW": 2.2, "RPBE": 2.26, "range": "0.26 eV, 11% of their mean size (0.26 eV without RPBE)"}, "clean": {"rev-vdW-DF2": 2.66, "r²SCAN+rVV10": 2.98, "optB88-vdW": 2.55, "RPBE": 2.72}}, "reaction_energy_eV": {"covered": {"rev-vdW-DF2": -0.58, "r²SCAN+rVV10": -0.71, "optB88-vdW": -0.55, "RPBE": -0.52, "range": "0.19 eV, 32% of their mean size (0.16 eV without RPBE)", "signs": "agree"}, "clean": {"rev-vdW-DF2": -1.19, "r²SCAN+rVV10": -1.38, "optB88-vdW": -1.12, "RPBE": -1.12}}, "rise_of_the_top_from_the_clean_face_eV": {"rev-vdW-DF2": -0.45, "r²SCAN+rVV10": -0.5, "optB88-vdW": -0.39, "RPBE": -0.39, "range": "0.11 eV, 25% of their mean size (0.11 eV without RPBE)", "signs": "agree"}, "rates": {"about": "By transition-state theory, at kT/h over the highest in free energy of the top and the two sides, with no tunnelling, diffusion or count of equivalent paths. Where two fragments meet, a constant is per site, and is to be multiplied by both coverages. The adsorbate's atoms vibrate harmonically on a rigid slab, with imaginary modes and those under 50 cm⁻¹ raised to that, which understates the entropy of what is loosely bound. They leave out the layer's own vibrations and the entropy of its arrangements.", "°C": [200, 300, 400], "forward": {"rev-vdW-DF2_zero_point_change_to_the_top_eV": -0.14, "rev-vdW-DF2_prefactor_over_the_top_at_300_°C_per_s": "2.1e+13", "log10_rate_constant_per_s": {"rev-vdW-DF2": [-2.8, 0.1, 2.1], "r²SCAN+rVV10": [-3.9, -0.8, 1.4], "optB88-vdW": [-2.8, 0.1, 2.1], "RPBE": [-3.8, -0.7, 1.5], "range": [1.1, 0.9, 0.7], "range_without_RPBE": [1.1, 0.9, 0.7]}}, "backward": {"rev-vdW-DF2_zero_point_change_to_the_top_eV": 0.01, "rev-vdW-DF2_prefactor_over_the_top_at_300_°C_per_s": "7.5e+13", "log10_rate_constant_per_s": {"rev-vdW-DF2": [-10.1, -5.8, -2.8], "r²SCAN+rVV10": [-12.5, -7.9, -4.6], "optB88-vdW": [-9.8, -5.6, -2.6], "RPBE": [-10.4, -6.1, -3.1], "range": [2.7, 2.3, 2.0], "range_without_RPBE": [2.7, 2.3, 2.0]}}, "from_the_gas": {"about": "Of an ideal gas that is trapped at every collision, and then either leaves or takes this step, on 15 sites a nm². It assumes a free way to where the path begins, which may be a ready hole in the layer, so the real chance may be orders of magnitude lower.", "collisions_per_site_and_s_at_10_Pa": [14000.0, 13000.0, 12000.0], "log10_chance_per_collision_if_the_way_in_is_free": {"rev-vdW-DF2": [-3.9, -3.6, -3.4], "r²SCAN+rVV10": [-2.6, -2.6, -2.5], "optB88-vdW": [-4.0, -3.7, -3.5], "RPBE": [-12.8, -10.9, -9.6], "range": [10.2, 8.3, 7.1], "range_without_RPBE": [1.4, 1.1, 1.0]}}}, "in_rev-vdW-DF2": {"apart": {"CH3OH*": "O to 1 Ir", "CH3*": "C to 2 Ir; H to 1 Ir", "OH*": "O to 2 Ir"}, "along_the_path": {"before": {"eV_against_the_top_on_the_structures_mesh": -1.51, "parting_C1–O5_Å": 1.46, "bonded": "O to 1 Ir"}, "top": {"eV_against_the_top_on_the_structures_mesh": 0.0, "parting_C1–O5_Å": 2.0, "bonded": "O to 2 Ir"}, "after": {"eV_against_the_top_on_the_structures_mesh": -1.84, "parting_C1–O5_Å": 2.65, "bonded": "C to 1 Ir; O to 2 Ir"}}, "at_the_top": {"bonds_to_the_slab_Å": {"O5–Ir(s)": [2.14, 2.2]}, "own_bonds_Å": {"C1–H2": 1.09, "C1–H3": 1.09, "C1–H4": 1.09, "O5–H6": 0.98}, "bader_charge_e": -0.01, "bader_charges_e": {"C1": 0.04, "H2": 0.11, "H3": 0.1, "H4": 0.1, "O5": -0.94, "H6": 0.59}, "work_function_eV": {"the_layer_alone": 5.92, "with_it": 5.49}, "wavenumbers_cm-1": "542i 24 72 139 180 205 354 629 651 777 901 1085 1348 1382 3008 3155 3186 3521", "to_the_nearest_spectators_Å": ["H6–F(l) 2.16", "C1–O(l) 3.11", "H4–F(l) 3.52"], "structure_Å": "C1 0.00 0.00 2.64; H2 -0.92 0.37 2.18; H3 -0.12 -0.85 3.30; H4 0.74 0.75 2.90; O5 1.12 -1.22 1.52; H6 2.05 -0.97 1.72; Ir(s) 0.36 0.10 -0.05; Ir(s) 0.91 -2.61 -0.09; F(l) 3.82 -0.84 2.97; O(l) -0.42 3.01 1.98; F(l) 3.91 2.13 3.58"}}, "notes": ["Some of the clean face's values are from a cell of another width."], "doubts": ["The barrier to getting through the layer from the gas has no estimate here, and may be what limits this step."], "run_times": ["a search for a fragment's layers with the learned potential PET-MAD (218 atoms): 7,757 s on 16 vCPUs (AMD EPYC).", "anneals by molecular dynamics, and relaxations with a learned potential, and not DFT (162 atoms): 133 s on one shared H100.", "relaxations with a learned potential, and not DFT (162 atoms): 2 s on one shared H100.", "rev-vdW-DF2 relaxation of a slab in our DFT code, 4 runs (162 atoms): 438 to 728 s each on 16 vCPUs (AMD EPYC).", "rev-vdW-DF2 single point on a slab in our DFT code, with a search for lower electronic states, 4 runs (162 to 168 atoms): 148 to 1,270 s each on 16 vCPUs (AMD EPYC, Intel Xeon).", "a search for a fragment's poses with the learned potential PET-MAD (126 atoms): 439 s on 16 vCPUs (AMD EPYC).", "a search for a step's saddles with the learned potential PET-MAD, 2 runs (126 to 168 atoms): 3,496 to 4,474 s each on 16 vCPUs (AMD EPYC, Intel Xeon).", "a search for a fragment's poses among spectators with the learned potential PET-MAD (168 atoms): 1,557 s on 16 vCPUs (Intel Xeon).", "rev-vdW-DF2 search for a saddle and its ends in our DFT code, with the learned potential PET-MAD choosing the steps (168 atoms): 4,211 s on 16 vCPUs (AMD EPYC).", "r²SCAN+rVV10 single point on a slab in our DFT code, with a search for lower electronic states, 2 runs (162 to 168 atoms): 319 to 346 s each on 16 vCPUs (AMD EPYC).", "optB88-vdW single point on a slab in our DFT code, with a search for lower electronic states, 2 runs (162 to 168 atoms): 113 to 185 s each on 16 vCPUs (AMD EPYC, Intel Xeon).", "RPBE single point on a slab in our DFT code, with a search for lower electronic states, 2 runs (162 to 168 atoms): 124 to 130 s each on 16 vCPUs (AMD EPYC, Intel Xeon).", "rev-vdW-DF2 force constants of an adsorbate by finite differences in our DFT code (168 atoms): 1,847 s on 16 vCPUs (AMD EPYC)."]}